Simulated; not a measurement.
{"formula": "RbCuF3", "space_group": "I4/mcm", "property": "electric field gradients and quadrupole couplings", "method": {"name": "r²SCAN+U (U = 3 eV on Cu)", "program": "dft", "known_error": "In our tests on 74 crystals, none a known magnet or with a U, 83 quadrupole couplings lay typically 10% from the measured ones, but small ones can be far off, and in four salts with nearly degenerate d orbitals Fe's Mössbauer splittings were mostly 1.6 to 3 times too large."}, "notes": ["The gradients are for atoms at rest. Vzz is the tensor's principal value of largest size. A coupling is the size of eQVzz/h, for the isotope's tabulated quadrupole moment Q (Stone, IAEA, INDC(NDS)-0833, 2021). A site's number counts its element's sites in the structure's order.", "The gradients are those of the magnetic state, whose order, uneven filling of the orbitals or slight distortion can give a site a gradient or an asymmetry that the structure's symmetry forbids. Where it makes a site's atoms differ, the largest is given. An NQR line leaves out the hyperfine field of that order, which would split it.", "The remaining notes are on the crystal's structure and ground state.", "In our tests on five chlorides and bromides, the gap in r²SCAN with a U was up to 1.5 eV too narrow. We have tested no fluoride, whose gap may be several eV too narrow.", "r²SCAN+U can choose the wrong magnetic order, or give one to a crystal that really has none."], "caution": "The crystal's structure or ground state is in some doubt; see the notes after the results.", "structure": {"cell": {"a": 5.99, "c": 7.91}, "sites": [["Rb", "4a", 0, 0, 0.25], ["Cu", "4d", 0, 0.5, 0], ["F", "4b", 0, 0.5, 0.25], ["F", "8h", 0.2221, 0.7221, 0]], "relaxed_in": "r²SCAN+U (U = 3 eV on Cu)", "starting_structure": "a calculated one from the Materials Project"}, "values": {"sites": {"Rb": {"Vzz_1e21_V_per_m2": 0.023, "asymmetry": 0.0, "isotope": "87Rb", "quadrupole_coupling_size_MHz": 0.075, "highest_NQR_line_MHz": 0.037}, "Cu": {"Vzz_1e21_V_per_m2": -20.2, "asymmetry": 0.43, "Vzz_axis": "at right angles to c", "isotope": "63Cu", "quadrupole_coupling_size_MHz": 107, "highest_NQR_line_MHz": 55.3}, "F1": {"Vzz_1e21_V_per_m2": 13.7, "asymmetry": 0.0}, "F2": {"Vzz_1e21_V_per_m2": 11.2, "asymmetry": 0.09}}}, "ground_state": {"method": "r²SCAN+U", "program": "dft", "energy_above_hull_meV_per_atom": 0, "magnetic_order": "antiferromagnetic"}, "notes_on_the_results": {"notes": ["By Löwdin's projections, Cu's d orbitals hold 9.17 electrons, and dxy + dx²−y² − (dxz + dyz)/2 − dz² is −0.73, with z along the axis of Vzz. These counts move charge from anions to cations, so they compare only between sites with like neighbours, and to about 0.03 electron. A positive imbalance makes Vzz more positive, but uneven p orbitals, which aren't counted, often outweigh it.", "The remaining notes are on the crystal's structure and ground state.", "The electrons with a U may settle in several states, and this is the lowest that a search found in this cell."]}, "run_times": {"this_property": ["r²SCAN+U single point with electric field gradients (20 atoms, 150 k-points, spin-polarised): 17 s on 16 vCPUs (AMD EPYC).", "r²SCAN+U single point (20 atoms, 150 k-points, spin-polarised): 22 s on 16 vCPUs (AMD EPYC).", "Together these used 10 vCPU-minutes."]}}